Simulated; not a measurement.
{"formula": "K6Hg3F14", "space_group": "P3", "property": "orbital make-up of the electronic states", "method": {"name": "r²SCAN, with Löwdin's projections of the states", "program": "our DFT code", "known_error": "In our tests on 61 crystals, our DFT code and VASP agreed within 0.05 eV on a centre and 1 point on a share nine times in ten, but another choice of orbitals often changes a share by 10 to 60% of itself, and typically moves a centre by 0.1 eV, or by 0.3 for an early metal's d and 0.7 for a metal's p."}, "notes": ["Our DFT code projects the states on free atoms' orbitals, made orthogonal by Löwdin's method, and our own script averages over energy, so counts and shares are approximate.", "A shell's centre is the mean energy of the middle 80% of its filled states, over all its element's atoms, and its marks are the means around their 10% and 90% points. Its count includes its share of the bonds, so a formally empty shell has one too.", "What a shell has below the lowest energy that is counted, as in the 2s bands of N, O and F, is left out, so its count can be short.", "Energies are from the valence-band top, and states are counted down to −12 eV, or −17 for K 3p and Hg 5d. A shell may have gaps between its marks, so its centre is a mean and needn't be a level. Weight in a distant band can pull a mark far out, and the centre too.", "The shares of the highest filled and the lowest empty state are means over any states that are degenerate with them. Those within 0.3 eV can differ, since a flatter band nearby can outweigh that state.", "The rest of the states lies in shells that aren't named, such as most elements' outer s, or in no orbital, as between the atoms. Most metals' empty p shells aren't projected on, so their neighbours' counts and shares take in part of that weight.", "These states are calculated without spin–orbit coupling, which would split Hg 5d.", "The remaining notes are on the crystal's structure and ground state.", "r²SCAN can choose the wrong magnetic order, or give one to a crystal that really has none."], "caution": "The crystal's structure or ground state is in some doubt; see the notes after the results.", "structure": {"cell": {"a": 9.155, "c": 6.141}, "sites": [["K", "3d", 0.0424, 0.4636, 0], ["K", "3d", 0.2672, 0.2194, 0.4714], ["Hg", "1a", 0, 0, 0.004], ["Hg", "1b", "1/3", "2/3", 0.5429], ["Hg", "1c", "2/3", "1/3", 0.64], ["F", "1a", 0, 0, 0.6641], ["F", "1b", "1/3", "2/3", 0.1996], ["F", "3d", 0.043, 0.2165, 0.21], ["F", "3d", 0.1804, 0.7412, 0.7423], ["F", "3d", 0.4556, 0.255, 0.8384], ["F", "3d", 0.5267, 0.1211, 0.4455]], "relaxed_in": "r²SCAN", "starting_structure": "a calculated one from the Alexandria database"}, "values": {"filled_shells": {"K 3p": {"electrons_per_atom": 6.0, "centre_eV": -9.96, "lower_mark_eV": -10.1, "upper_mark_eV": -9.9}, "Hg 5d": {"electrons_per_atom": 9.7, "centre_eV": -4.27, "lower_mark_eV": -6.6, "upper_mark_eV": -0.8}, "F 2p": {"electrons_per_atom": 5.7, "centre_eV": -1.69, "lower_mark_eV": -4.0, "upper_mark_eV": -0.3}}, "shares_within_0.3_eV_of_the_valence_band_top_percent": {"F 2p": 77, "Hg 5d": 21, "the rest": 2}, "shares_within_0.3_eV_of_the_conduction_band_bottom_percent": {"F 2p": 71, "Hg 5d": 28, "the rest": 2}, "shares_of_the_highest_filled_state_percent": {"F 2p": 77, "Hg 5d": 22, "the rest": 2}, "shares_of_the_lowest_empty_state_percent": {"F 2p": 70, "Hg 5d": 28, "the rest": 2}, "other_spins_edge_below_the_valence_band_top_eV": 0.02, "other_spins_edge_above_the_conduction_band_bottom_eV": 3.13, "top_and_bottom_have_opposite_spins": false}, "ground_state": {"method": "r²SCAN", "program": "our DFT code", "energy_above_hull_meV_per_atom": 67, "magnetic_order": "ferromagnetic", "kind_of_order_is_decided_in_this_method": false}, "notes_on_the_results": {"notes": ["The highest energy at which K 3p holds most of the states is −9.83 eV, and the next band begins 2.35 eV above that.", "The remaining notes are on the crystal's structure and ground state.", "The magnetic order is undecided, since the lowest states are too close to rank with confidence.", "At its size, the gap in r²SCAN is typically 20 to 40% too narrow, by our tests, and can be under half the real one."]}, "run_times": {"this_property": ["Our DFT code, r²SCAN single point with density of states (23 atoms, 80 k-points, 441-point k-mesh for the density of states, spin-polarised): 89 s on 16 vCPUs (AMD EPYC)."]}}